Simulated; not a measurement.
{"formula": "InSe", "space_group": "P6_3/mmc", "property": "one free layer's structure and bands, and the energy to peel it off the crystal", "method": {"name": "r²SCAN+rVV10, with HSE06 for the gap that is marked so", "program": "dft", "known_error": "In our tests its exfoliation energies lay within the wide scatter of measurements for three crystals and 35% under the one measurement for a fourth, the gaps of 11 monolayers were on average a fifth narrower than tunnelling spectra give on a substrate (which itself narrows them), and the ionisation energies of three dichalcogenides were within 0.15 eV of the usual values on a substrate, so that with the narrow gaps their affinities came out 0.4 to 0.6 eV too large, while wide-gap BN's ionisation energy was 1.5 eV too small. Those tests were all without HSE06."}, "notes": ["Here k is in the reciprocal vectors of the layer's cell.", "The layer's values leave out spin–orbit coupling.", "The shortest contact between the crystal's layers is Se–Se.", "The layer was relaxed with about 14 Å of vacuum between its images, keeping its symmetry, and wasn't tested for distortions or unstable vibrations. Its cell is converged to about 0.3% by its stress, with any steps made between relaxations in fixed cells.", "The space group and the ground state are the bulk crystal's, as are the sizes of the errors in the later notes, though their warnings about the method hold for the layer too."], "caution": "Some of these results are doubtful; see the notes after them.", "structure": {"free_layer": {"layer_group_in_its_standard_setting": "p-6m2", "cell": {"a": 4.007, "b": 4.007, "gamma": 120.0}, "columns": ["element", "x", "y", "height_Å"], "atoms": [["In", 0.6667, 0.3333, -1.393], ["In", 0.6667, 0.3333, 1.393], ["Se", 0.3333, 0.6667, -2.668], ["Se", 0.3333, 0.6667, 2.668]], "relaxed_in": "r²SCAN+rVV10"}, "bulk_crystal": {"cell": {"a": 4.017, "c": 16.929}, "sites": [["In", "4f", "1/3", "2/3", 0.1677], ["Se", "4f", "1/3", "2/3", 0.5928]], "relaxed_in": "r²SCAN+rVV10", "starting_structure": "a calculated one from the Materials Project"}}, "values": {"exfoliation_energy_meV_per_Å2": 15.1, "exfoliation_energy_meV_per_atom": 53, "layer_band_gap_eV": 2.06, "layer_gap_is_direct": null, "layer_least_direct_gap_eV": 2.13, "layer_least_direct_gap_at": "Γ", "layer_band_gap_hse06_eV": 2.44, "layer_ionisation_energy_eV": 6.27, "layer_electron_affinity_eV": 4.2, "layer_magnetic_order": "none", "layer_thickness_between_outermost_nuclei_Å": 5.34, "layer_strain_when_freed_percent": -0.2, "layer_spacing_in_the_crystal_Å": 8.46, "shortest_contact_between_layers_Å": 3.9}, "ground_state": {"method": "r²SCAN+rVV10", "program": "dft", "energy_above_hull_meV_per_atom": 0, "magnetic_order": "none"}, "notes_on_the_results": {"notes": ["The layer's gap comes out indirect, with its valence top at a point near k = (0.1, 0.07) and its conduction bottom at Γ, but by under 0.1 eV, too little for the method to settle.", "In HSE06, by the DFT code, at the same positions and without spin–orbit coupling, the layer's gap is 2.44 eV, direct or nearly so. The crystal's gap in HSE06 is 1.20 eV.", "The remaining notes are on the crystal's structure and ground state.", "At its size, the gap in r²SCAN+rVV10 is typically 20 to 40% too narrow, by our tests, and can be under half the real one."]}, "run_times": {"this_property": ["r²SCAN+rVV10 single point, 5 runs: from 7 s (4 atoms, 36 k-points, cell with vacuum) to 23 s (8 atoms, 192 k-points) on 4 vCPUs (AMD EPYC), summing to 60 s.", "r²SCAN+rVV10 single point (8 atoms, 192 k-points): 9 s on 16 vCPUs (AMD EPYC).", "r²SCAN+rVV10 relaxation in a fixed cell, 3 runs (4 atoms, 64 k-points, cell with vacuum): from 22 s (3 steps) to 28 s (5 steps) on 4 vCPUs (AMD EPYC), summing to 74 s.", "r²SCAN+rVV10 single point with band energies, 2 runs (4 atoms, 36 k-points, cell with vacuum): 9 s (bands at 22 k-points) and 12 s (bands at 47 k-points) on 4 vCPUs (AMD EPYC).", "HSE06 single point with band energies (4 atoms, 72 k-points, bands at 1 k-point, cell with vacuum): 21 s on 16 vCPUs (AMD EPYC).", "HSE06 single point (8 atoms, 98 k-points): 22 s on 16 vCPUs (AMD EPYC).", "Together these used 24 vCPU-minutes."]}}